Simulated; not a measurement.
{"formula": "Ag2ZnFeF7", "space_group": "Imma", "property": "relaxed structure and formation energy", "method": {"name": "r²SCAN+U (U = 2.5 eV on Fe)", "program": "dft", "known_error": "On oxides and halides with a U in our tests, it missed measured formation enthalpies by 0.03 eV per atom and volumes by 1% on average. Its competing phases and elements may have used any of our builds. Put on one zero, their energies agreed within 0.13 meV per atom in nine of ten, but about one magnetic run in fifty ended in another state."}, "notes": ["A learned potential took the relaxation's first steps, and DFT finished it. No distortion of lower symmetry was looked for, except any that an order of spins or orbitals brings, so the crystal may be unstable against one.", "The hull is built from a list of measured and predicted phases of these elements, in the same method. Most of those were relaxed by a learned potential and then loosely by DFT, which in a few left the potential's cell as it was.", "The energies of the metals with a U, and of O₂, F₂ and Cl₂, each have a shift that is fitted to measured formation enthalpies.", "In our tests on fluorides of Cr and Co, the method favoured the metal's higher valence by about 0.2 eV per metal atom, which bears on the energy above the hull.", "A label such as Ag1 counts that element's sites, in the structure's order.", "The formation energy is relative to fcc Ag, hcp Zn, Fe's fitted energy and F₂'s fitted energy.", "Our list of phases has no other structure of this formula, so none was compared.", "In our tests on five chlorides and bromides, the gap in r²SCAN with a U was up to 1.5 eV too narrow. We have tested no fluoride, whose gap may be several eV too narrow.", "r²SCAN+U can choose the wrong magnetic order, or give one to a crystal that really has none."], "values": {"formation_energy_eV_per_atom": -2.107, "energy_above_hull_meV_per_atom": 9, "band_gap_eV": 1.54, "gap_is_direct": true, "least_direct_gap_eV": 1.54, "density_g_per_cm3": 5.31, "volume_Å3_per_atom": 13.36, "magnetic_order": "antiferromagnetic", "kind_of_order_is_decided_in_this_method": true, "net_moment_μB_per_formula_unit": 0.0, "dimensions_of_bonding": 3, "is_polar": false, "nearest_neighbours_Å": {"Fe–F": 1.92, "Zn–F": 2.0, "Ag–F": 2.29}, "neighbours": {"Ag1": "8 F (2 at 2.29, 4 at 2.62 and 2 at 2.90 Å, the nearest two 180° apart) [AgF₈ hexagonal bipyramid]", "Ag2": "8 F (4 at 2.46 and 4 at 2.83 Å)", "Zn": "6 F (2 at 2.00 and 4 at 2.04 Å) [ZnF₆ octahedron, angles 85 to 95°]", "Fe": "6 F (4 at 1.92 and 2 at 1.96 Å) [FeF₆ octahedron]", "F1": "2 Fe at 1.96 Å (144° apart) and 2 Ag at 2.90 Å", "F2": "1 Zn at 2.00 Å and 3 Ag (1 at 2.29 and 2 at 2.46 Å)", "F3": "1 Fe at 1.92 Å, 1 Zn at 2.04 Å (Fe–F–Zn 140°) and 2 Ag at 2.62 and 2.83 Å"}, "shortest_distances_of_other_pairs_Å": {"Ag–Ag": 3.72, "Ag–Zn": 3.72, "Ag–Fe": 3.72, "Zn–Fe": 3.72, "Fe–Fe": 3.73}, "lowest_mixture_of_other_formulas": [{"formula": "Ag2FeF5", "space_group": "Immm", "share_of_atoms": 0.727, "formation_energy_eV_per_atom": -1.932, "structure_is_by_analogy": true}, {"formula": "ZnF2", "space_group": "P4_2/mnm", "share_of_atoms": 0.273, "formation_energy_eV_per_atom": -2.605, "structure_is_from": "the Materials Project"}], "energy_above_that_mixture_meV_per_atom": 9}, "structure": {"cell": {"a": 7.467, "b": 10.398, "c": 7.572}, "sites": [["Ag", "4a", 0, 0, 0], ["Ag", "4c", 0.25, 0.25, 0.25], ["Zn", "4b", 0, 0, 0.5], ["Fe", "4d", 0.25, 0.25, 0.75], ["F", "4e", 0, 0.25, 0.8297], ["F", "8h", 0, 0.0965, 0.2723], ["F", "16j", 0.2012, 0.1205, 0.5759]], "relaxed_in": "r²SCAN+U (U = 2.5 eV on Fe)", "before_relaxation": {"source": "a guess, made by putting other elements into another crystal's structure, and relaxing or resizing it with learned potentials", "space_group": "Imma", "cell": {"a": 7.443, "b": 10.403, "c": 7.568}, "sites": [["Ag", "4a", 0, 0, 0], ["Ag", "4c", 0.25, 0.25, 0.25], ["Zn", "4b", 0, 0, 0.5], ["Fe", "4d", 0.25, 0.25, 0.75], ["F", "4e", 0, 0.25, 0.8361], ["F", "8h", 0, 0.0978, 0.2706], ["F", "16j", 0.2003, 0.1204, 0.5756]]}}, "notes_on_the_results": {"notes": ["Through its 8 F, Ag1 shares edges with 4 Ag, 2 Zn and 4 Fe, and corners with 2 Ag and 2 Zn. Through its 8 F, Ag2 shares edges with 6 Ag, 4 Zn and 2 Fe. Through its 6 F, Zn shares edges with 6 Ag, and corners with 2 Ag and 4 Fe. Through its 6 F, Fe shares edges with 6 Ag, and corners with 4 Zn and 2 Fe (Fe–F–Fe 144°).", "The relaxed crystal is itself among the listed phases, one built by analogy with a form of Ag₂NiFeF₇.", "Occupations of the d shells' natural orbitals, out of 1 for each spin, with U = 2.5 eV on Fe: Fe, majority 0.99 × 5 and minority 0.21, 0.19, 0.09, 0.08 × 2.", "The band gap is direct, at a point near k = (0.61, 0, 0). The conduction bands are as low at the zone-boundary point k = (0.5, 0, 0.5), to within 0.01 eV. Here k is in the reciprocal axes of the conventional cell."]}, "run_times": {"relaxation_and_ground_state": ["The learned potential PET-OMat, first guess at the structure, which DFT may not use (22 atoms): 16 s on 4 vCPUs (AMD EPYC).", "r²SCAN+U single point, 8 runs (22 atoms): from 12 s (3×3×3 k-mesh, light settings) to 23 s (3×3×3 k-mesh, spin-polarised) on 4 vCPUs (AMD EPYC), summing to 2.2 min.", "r²SCAN+U single point, 9 runs (spin-polarised): from 14 s (22 atoms, 5×5×5 k-mesh) to 55 s (88 atoms, 16 k-points, light settings) on 16 vCPUs (AMD EPYC), summing to 3.7 min.", "r²SCAN+U relaxation, 2 runs (22 atoms, 3×3×3 k-mesh, spin-polarised): 12 s (4 steps) and 20 s (7 steps) on 16 vCPUs (AMD EPYC).", "r²SCAN+U single point with band energies, 2 runs (22 atoms, 5×5×5 k-mesh, spin-polarised): 25 s (bands at 52 k-points) and 30 s (bands at 79 k-points) on 16 vCPUs (AMD EPYC).", "Together these used 92 vCPU-minutes."]}}